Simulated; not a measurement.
{"formula": "Nd", "space_group": "Im-3m", "property": "relaxed structure and formation energy", "method": {"name": "r²SCAN", "program": "our DFT code", "known_error": "On elements in our tests, it missed measured volumes by 1.5% on average. Its competing phases and elements may have used any of our builds. Put on one zero, their energies agreed within 0.13 meV per atom in nine of ten, but about one magnetic run in fifty ended in another state."}, "notes": ["A learned potential took the relaxation's first steps, and DFT finished it. No distortion of lower symmetry was looked for, except any that an order of spins or orbitals brings, so the crystal may be unstable against one.", "The hull is built from a list of measured and predicted phases of these elements, in the same method. Most of those were relaxed by a learned potential and then loosely by DFT, which in a few left the potential's cell as it was.", "The states at the Fermi level are averaged over about 0.1 eV.", "A real form can lie above another if it is made at high pressure or temperature. DFT can also misrank two forms, as r²SCAN puts rutile above anatase, and hcp Co above bcc.", "Nd is calculated as trivalent, with its 4f electrons held in the core, so their moment and levels are left out. Its PAW file is pslibrary's, regenerated with an added f projector that was set by agreement with VASP.", "Holding 4f in the core leaves false steps in formation energy from one lanthanide to the next. The energy above the hull mostly cancels these steps. A frozen 4f shell overstates the lanthanides' contraction."], "caution": "Some of these results are doubtful; see the notes after them.", "structure": {"cell": {"a": 4.154}, "sites": [["Nd", "2a", 0, 0, 0]], "relaxed_in": "r²SCAN", "before_relaxation": {"source": "a calculated one from the Materials Project", "space_group": "Im-3m", "cell": {"a": 4.151}, "sites": [["Nd", "2a", 0, 0, 0]]}}, "values": {"formation_energy_eV_per_atom": 0.112, "energy_above_hull_meV_per_atom": 112, "band_gap_eV": 0.0, "states_at_fermi_level_per_eV_per_atom": 1.52, "unenhanced_sommerfeld_coefficient_mJ_per_K2_per_mol_of_atoms": 3.59, "density_g_per_cm3": 6.68, "volume_Å3_per_atom": 35.85, "magnetic_order_without_4f_moments": "ferromagnetic", "kind_of_order_is_decided_in_this_method": true, "net_moment_without_4f_moments_μB_per_formula_unit": 0.5, "dimensions_of_bonding": 3, "is_polar": false, "nearest_neighbours_Å": {"Nd–Nd": 3.6}, "neighbours": {"Nd": "14 Nd (8 at 3.60 and 6 at 4.15 Å)"}}, "measured": ["The measured melting point is 1292 K, by thermal analysis (Nachman et al., ARL 63-15, 1963).", "The measured change of volume on melting is 0.9% (quoted by Burakovsky et al., arXiv:cond-mat/0004011, 2000).", "Measured on Nd (P63/mmc): Sommerfeld coefficient 58 mJ/(K²·mol of atoms) (low-temperature specific heat).", "Measured on Nd (dhcp, P63/mmc): Sommerfeld coefficient 58 mJ/(K²·mol of atoms) (apparent low-temperature linear term, magnetically ordered state, heat capacity).", "Measured on Nd (phase not stated): band gap 0 eV (metallic, no gap).", "Measured: density 6.8 g/cm³ (bcc).", "Measured: density 6.8 g/cm³ (β, cubic, high-temperature phase).", "Measured on Nd (P63/mmc): volume 34.18 Å³/atom (diffraction)."], "notes_on_the_results": {"notes": ["Its only moments lie outside the 4f shells of Nd. The real crystal's order would be set by the 4f moments, which are left out.", "In a separate calculation of its elastic constants at 0 K, a strain lowered the structure's energy, so it came out mechanically unstable. These values are for it undistorted.", "The formation energy is relative to double hcp Nd.", "Another structure of this formula, a measured one (COD 9008526) in space group P6_3/mmc, lies 111 meV per atom below the crystal. That structure has a formation energy of 0.001 eV per atom and 35.4 Å³ per atom, and is listed with 4 atoms in its primitive cell. On its own mesh of k-points, that structure's gap is zero in r²SCAN.", "The relaxed crystal is itself among the listed phases, one from the Materials Project, and the Materials Project or the COD lists a sample in its space group.", "DFT often gives a metal weak moments, outside its 4f shells, that the real one lacks, so this one's may not be real. In the real crystal, ordered 4f spins can induce such weak moments, and set their order."]}, "run_times": {"relaxation_and_ground_state": ["The learned potential PET-OMat, first guess at the structure, which DFT may not use (1 atom): 6 s on 4 vCPUs (AMD EPYC).", "Our DFT code, r²SCAN single point, 6 runs: from 5 s (1 atom, 12×12×12 k-mesh, light settings) to 11 s (2 atoms, 864 k-points, spin-polarised, light settings) on 4 vCPUs (AMD EPYC), summing to 41 s.", "Our DFT code, r²SCAN relaxation, 3 runs (1 atom, 4 steps): from 11 s (14×14×14 k-mesh, spin-polarised) to 15 s (19×19×19 k-mesh, spin-polarised) on 4 vCPUs (AMD EPYC), summing to 37 s.", "Our DFT code, r²SCAN single point with band energies (1 atom, 19×19×19 k-mesh, bands at 198 k-points, spin-polarised): 18 s on 4 vCPUs (AMD EPYC).", "Together these used 6.8 vCPU-minutes."]}}